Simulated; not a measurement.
{"formula": "Na2ErSbTe4", "space_group": "P2/m", "property": "refractive index and optical absorption", "method": {"name": "r²SCAN+rVV10 by independent particles, moved to HSE06's gap, without excitons, local fields, phonons or spin–orbit coupling", "program": "our DFT code", "known_error": "We have no test with 4f electrons held in the core, and in our tests on 54 other crystals with direct gaps over 1.2 eV, it missed the refractive index measured below the gap by 3% on average."}, "notes": ["If p, d or f levels of Sb and Te form a band edge, spin–orbit coupling mixes them, which can shrink the spread between polarisations. The 4f electrons of Er are held in the core, so every transition from or to them is missing, and the real crystal can absorb light below these onsets.", "The onsets share the error of HSE06's gap. In our tests on six semiconductors with 4f electrons in the core, HSE06's gap was narrower than the measured one, mostly an edge of absorption, by 0.35 eV on average and by up to 0.6.", "Coordinates of k are in the reciprocal axes of the conventional cell.", "The remaining notes are on the crystal's structure and ground state.", "Er is calculated as trivalent, with its 4f electrons held in the core, so their moment and levels are left out. Its PAW file is pslibrary's, regenerated with an added f projector that was set by agreement with VASP.", "The gap in r²SCAN+rVV10 is typically 20 to 30% too narrow, by our tests.", "The ground state's values with spin–orbit coupling are our DFT code's without it, plus the changes that VASP finds in r²SCAN, since our DFT code can't add it with our PAW files that hold 4f electrons in the core."], "caution": "Some of these results are doubtful; see the notes after them.", "structure": {"cell": {"a": 7.617, "b": 4.37, "c": 7.831, "beta": 108.68}, "sites": [["Na", "1a", 0, 0, 0], ["Na", "1e", 0.5, 0.5, 0], ["Er", "1f", 0, 0.5, 0.5], ["Sb", "1g", 0.5, 0, 0.5], ["Te", "2m", 0.2433, 0, 0.7319], ["Te", "2n", 0.254, 0.5, 0.2667]], "relaxed_in": "r²SCAN+rVV10", "starting_structure": "a calculated one from the Alexandria database"}, "values": {"refractive_index_at_long_wavelengths": 3.22, "electronic_permittivity": 10.4, "refractive_index_at_589_nm": 4.57, "refractive_index_at_589_nm_by_polarisation": {"nearly perpendicular to the ab plane": 3.63, "at 4° from a": 4.89, "along b": 5.07}, "birefringence_at_long_wavelengths": 0.389, "birefringence_at_589_nm": 1.446, "abbe_number": null, "onset_of_direct_absorption_at_1_per_μm_eV": 1.85, "onset_above_band_gap_eV": 0.45, "onset_of_direct_absorption_at_10_per_μm_eV": 2.17, "direct_absorption_at_589_nm_per_μm": 6.1, "efficiency_of_an_ideal_solar_cell_0.5_μm_thick_by_direct_absorption_percent": 19.3}, "ground_state": {"method": "r²SCAN+rVV10", "program": "our DFT code", "energy_above_hull_meV_per_atom": 4, "magnetic_order_without_4f_moments": "none"}, "notes_on_the_results": {"notes": ["Every transition is moved up by 0.23 eV, which makes the least direct gap 1.69 eV, as in HSE06. The band gap in HSE06 is 1.41 eV, and without phonons nothing is absorbed between the two.", "The transition across r²SCAN+rVV10's least direct gap, at the zone-boundary point k = (0.5, 0, 0), is allowed: its Kane energy 2|p|²/m is 1.79 eV, as a mean over polarisations.", "Some polarisation reaches 1 per μm at 1.72 eV, and at 2.14 eV all of them do, a spread of 0.42 eV. The first polarisation lies at 4° from a and the last at 5° from c, 81° apart.", "Up to 9 eV, the mean ε₂, smoothed by 0.1 eV, has a peak of 19 at 3.1 eV.", "Light of 589 nm lies above the direct gap, so the index there is the real part of a complex one, which we haven't tested and which can change fast with the wavelength. The mean index rises by 0.0862 from 656 to 486 nm, for an Abbe number of 41.6, which doesn't count, since the crystal absorbs at or near those wavelengths.", "Sunlight (AM1.5G) offers 32.7 mA/cm² above the band gap of 1.41 eV, of which a film 500 nm thick on a mirror, with no reflection at its front, absorbs 19.2 by direct transitions. With only the radiative loss of a perfect absorber with that gap, a film's efficiency would be 19.3%.", "Spin–orbit coupling, which is left out, narrows the least direct gap by an estimated 0.18 eV, and may move the onsets by as much. The absorption at 589 nm could then be much stronger."]}, "run_times": {"this_property": ["Our DFT code, HSE06 single point with band energies (8 atoms, 54 k-points, bands at 10 k-points): 1.7 min on 16 vCPUs (AMD EPYC).", "Our DFT code, r²SCAN+rVV10 single point with independent-particle optics (8 atoms, 72 k-points, 36-point k-mesh for the optics, 103 bands, k·p interpolation between the k-points): 83 s on 4 vCPUs (Intel Xeon).", "Our DFT code, r²SCAN+rVV10 single point with independent-particle optics (8 atoms, 72 k-points, 1 k-point for the optics, 19 empty bands): 28 s on 4 vCPUs (Intel Xeon).", "Together these used 34 vCPU-minutes."]}}